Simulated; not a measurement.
{"formula": "Li2MoO3", "space_group": "C2/m", "property": "electric field gradients and quadrupole couplings", "method": {"name": "r²SCAN+U (U = 2.7 eV on Mo)", "program": "dft", "known_error": "In our tests on 74 crystals, none a known magnet or with a U, 83 quadrupole couplings lay typically 10% from the measured ones, but small ones can be far off, and in four salts with nearly degenerate d orbitals Fe's Mössbauer splittings were mostly 1.6 to 3 times too large."}, "notes": ["The gradients are for atoms at rest. Vzz is the tensor's principal value of largest size. A coupling is the size of eQVzz/h, for the isotope's tabulated quadrupole moment Q (Stone, IAEA, INDC(NDS)-0833, 2021). A site's number counts its element's sites in the structure's order.", "The gradients are those of the magnetic state, whose order, uneven filling of the orbitals or slight distortion can give a site a gradient or an asymmetry that the structure's symmetry forbids. Where it makes a site's atoms differ, the largest is given. An NQR line leaves out the hyperfine field of that order, which would split it.", "The remaining notes are on the crystal's structure and ground state.", "The gap in r²SCAN+U may be too narrow, but a U on Mo or W can also open a gap in a crystal that is really a metal.", "r²SCAN+U can choose the wrong magnetic order, or give one to a crystal that really has none."], "caution": "Some of these results are doubtful; see the notes after them.", "values": {"sites": {"Li1": {"Vzz_1e21_V_per_m2": -0.045, "asymmetry": 0.85, "Vzz_axis": "at 27° to its shortest bond (to O)", "isotope": "7Li", "quadrupole_coupling_size_MHz": 0.043, "highest_NQR_line_MHz": 0.024}, "Li2": {"Vzz_1e21_V_per_m2": -0.079, "asymmetry": 0.92, "Vzz_axis": "at 44° to its shortest bond (to O)", "isotope": "7Li", "quadrupole_coupling_size_MHz": 0.076, "highest_NQR_line_MHz": 0.043}, "Li3": {"Vzz_1e21_V_per_m2": 0.053, "asymmetry": 0.33, "Vzz_axis": "at 46° to its shortest bond (to O)", "isotope": "7Li", "quadrupole_coupling_size_MHz": 0.051, "highest_NQR_line_MHz": 0.026}, "Mo": {"Vzz_1e21_V_per_m2": -7.51, "asymmetry": 0.06, "isotope": "95Mo", "quadrupole_coupling_size_MHz": 3.99, "highest_NQR_line_MHz": 1.2}, "O1": {"Vzz_1e21_V_per_m2": -4.99, "asymmetry": 0.11, "isotope": "17O", "quadrupole_coupling_size_MHz": 3.09, "highest_NQR_line_MHz": 0.924}, "O2": {"Vzz_1e21_V_per_m2": 1.37, "asymmetry": 0.64, "isotope": "17O", "quadrupole_coupling_size_MHz": 0.849, "highest_NQR_line_MHz": 0.239}}}, "structure": {"cell": {"a": 5.159, "b": 8.881, "c": 5.217, "beta": 110.19}, "sites": [["Li", "2a", 0, 0, 0], ["Li", "2d", 0, 0.5, 0.5], ["Li", "4g", 0, 0.3437, 0], ["Mo", "4h", 0, 0.1751, 0.5], ["O", "4i", 0.2283, 0, 0.725], ["O", "8j", 0.2448, 0.3264, 0.744]], "relaxed_in": "r²SCAN+U (U = 2.7 eV on Mo)", "starting_structure": "a calculated one from the Materials Project"}, "ground_state": {"method": "r²SCAN+U", "program": "dft", "energy_above_hull_meV_per_atom": 11, "magnetic_order": "antiferromagnetic"}, "notes_on_the_results": {"notes": ["Where the asymmetry is near 1, Vzz's sign and axis say little.", "The remaining notes are on the crystal's structure and ground state.", "The crystal's relaxation began in space group P-1 with 12 atoms in the primitive cell, and ended within 0.03 Å of the higher symmetry of space group C2/m.", "The electrons with a U may settle in several states, and this is the lowest that a search found in this cell.", "A U works against bonds between atoms of Mo or W, and favours moments in their place. In this crystal, atoms of Mo or W have moments, and their polyhedra share edges or faces. Not all such neighbours really bond. But if these do, their moments, their couplings and the gap may be false, and a form with shorter bonds may be more stable. An oxide may also seem much more stable than it is: of 36 with such moments, the U lowered the energy above the hull in 28, and by over 100 meV per atom in 11."]}, "run_times": {"this_property": ["r²SCAN+U single point with electric field gradients (24 atoms, 192 k-points, spin-polarised): 55 s on 16 vCPUs (Intel Xeon)."]}}